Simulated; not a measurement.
{"formula": "IrZn2Si", "space_group": "P6_3/mmc", "property": "optical response and colour of a metal", "method": {"name": "r²SCAN", "program": "dft", "known_error": "In our tests on 21 metals, its reflectance near 633 nm missed the measured one by 4 percentage points in the median, but by 19 to 28 in copper, TiN and AuAl₂, and in an earlier test by 38 in VN."}, "notes": ["The spectrum is that of independent particles, without local fields or spin–orbit coupling. The free electrons' damping isn't calculated, but taken as 0.1 eV. The transitions between bands are smeared by 0.1 eV, and their lifetimes, which would smooth peaks and dips, are left out.", "A reflectance is a flat surface's at normal incidence, and the colour is that of its mirror reflection in daylight. They and ε are means over polarisations. The film is free-standing and has that mean ε, and the sunlight is AM1.5G. The sphere is far smaller than the wavelength, and a value for a range is a mean over photon energy. The dip is the lowest clear local minimum from 390 to 750 nm, and its place is only rough.", "The lowest plasmon is taken as the first energy at which ε₁ rises through zero with an ε₂ under 2, or under 5 if that zero is sharp. The strongest peak of energy loss can lie far higher. Over 8 eV ε₁ often grazes zero, so the plasmon can be many eV wide, and another zero could have counted. Its energy hasn't been tested against measurement."], "structure": {"cell": {"a": 4.048, "c": 8.275}, "sites": [["Ir", "2c", "1/3", "2/3", 0.25], ["Zn", "4f", "1/3", "2/3", 0.5727], ["Si", "2b", 0, 0, 0.25]], "relaxed_in": "r²SCAN", "starting_structure": "a calculated one from the Open Quantum Materials Database"}, "values": {"unscreened_plasma_energy_of_free_electrons_eV": 5.7, "least_unscreened_plasma_energy_over_polarisations_eV": 2.59, "polarisation_of_plasmon_and_onset": "across c", "lowest_plasmon_eV": 18.14, "interband_onset_eV": null, "reflectance_percent": {"450 nm": 41, "550 nm": 42, "633 nm": 41, "650 nm": 39}, "permittivity_at_633_nm": {"ε1": 7.0, "ε2": 11}, "dip_in_reflectance": {"wavelength_nm": 690, "reflectance_percent": 37}, "interband_ε2": {"0.5 eV": 6.0, "0.75 eV": 12, "1 eV": 7.4, "1.25 eV": 7.8, "1.5 eV": 8.3, "2 eV": 11, "3 eV": 11, "5 eV": 9.9}, "colour_CIELAB": {"L*": 71, "a*": 0, "b*": 1, "C*": 1}, "sunlight_absorbed_by_an_opaque_piece_percent": 50, "daylight_through_a_10_nm_film_percent": 38, "width_of_hyperbolic_range_eV": 0.26, "absorption_of_a_small_sphere_in_water_um2_per_um3": {"400 to 700 nm": 12, "700 to 1350 nm": 6.9}, "mean_interband_ε2_from_800_to_2500_nm": 8.6}, "ground_state": {"method": "r²SCAN", "program": "dft", "energy_above_hull_meV_per_atom": 0, "magnetic_order": "none"}, "notes_on_the_results": {"notes": ["The free electrons' plasma energy is 5.70 eV (6.7 across c and 2.6 along c). The plasmon is given for light polarised across c, where the crystal conducts best. That polarisation's ε₁ first rises through zero at 1.74 eV, but with an ε₂ of 9.3 that is too damped to count as a plasmon. The lowest zero that is sharp, or has little loss, is the plasmon at 18.14 eV.", "Up to 8 eV, the mean ε₂ of the transitions between bands has 5 peaks, of which the lowest in energy and the most prominent are 12 at 0.8 eV, 13 at 3.4 eV, 14 at 4.0 eV and 13 at 5.9 eV. For light polarised across c, the ε₂ of the transitions between bands is already over 1 at 0.3 eV, the lowest energy that is looked at, so no onset is given. A clear window, in which it stays under 1 just above the plasmon, is looked for only where the plasmon lies under 5 eV.", "At 633 nm, by axis, ε is 3.9 + 14i across c and 13 + 3.5i along c. Depending on the polarisation, it reflects 44% across c and 33% along c, a contrast of 11 points.", "Between 0.5 and 5 eV, a small sphere of it in water absorbs with its most prominent peak at 4.20 eV, where its cross-section for each volume is 40 μm² per μm³ and ε is 0.44 + 6.7i for the polarisation that absorbs most. The sphere's plasmon needs ε₁ near −3.5 and a small ε₂.", "From 0.96 eV to 1.22 eV the crystal is hyperbolic: ε₁ is negative for one polarisation and positive for another, and in both larger in size than ε₂. The loss matters least at 1.03 eV, where ε is −26 + 14i across c and 5.1 + 2.8i along c. Its lower end is set by the positive ε₁, and just beyond it ε is 3.8 + 3.8i along c. Its upper end is set by the negative ε₁, and just beyond it ε is −13 + 13i across c."]}, "run_times": {"this_property": ["r²SCAN single point with independent-particle optics (8 atoms, 726 k-points, 93 bands, k·p interpolation between the k-points): 57 s on 4 vCPUs (AMD EPYC)."]}}